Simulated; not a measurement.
{"formula": "Y3Co2Ni", "space_group": "P4/mmm", "property": "plasma frequency and Fermi velocity", "method": {"name": "r²SCAN", "program": "The DFT code and BoltzTraP2 26.3.1", "known_error": "In our tests on 28 metals, its plasma frequencies missed the measured ones by 13% in the median and were mostly too high, most of all in the magnets Fe and FeSn, at 1.7 and 2.6 times the measured."}, "notes": ["BoltzTraP2 interpolated the bands from 180 irreducible k-points. The sums over the Fermi surface are at 300 K, without spin–orbit coupling. The plasma frequency is Drude's, unscreened. All electrons are taken to have one mean free path λ, which isn't calculated. Correlations that make electrons heavier are left out.", "These are the figures of the magnetic order that is given, and can change much with that order.", "The remaining notes are on the crystal's structure and ground state.", "r²SCAN puts the magnetic metals Cr, Fe and Co too low in energy beside many of their compounds, so one that has been made can seem unstable, most of all where that element is among its competing phases.", "r²SCAN can give a metal moments that are too large, or that the real one lacks, and can choose the wrong order."], "values": {"plasma_frequency_eV": 4.4, "rms_fermi_velocity_1e5_m_per_s": 5.83, "resistivity_times_mean_free_path_1e-16_ohm_m2": 15.8, "lowest_plasma_frequency_eV": 4.23, "highest_plasma_frequency_eV": 4.49, "resistivity_times_mean_free_path_along_best_axis_1e-16_ohm_m2": 14.6, "resistivity_times_mean_free_path_along_worst_axis_1e-16_ohm_m2": 18.7, "spin_polarisation_of_current_percent": 56}, "structure": {"cell": {"a": 3.389, "c": 10.1}, "sites": [["Y", "1a", 0, 0, 0], ["Y", "2g", 0, 0, 0.3331], ["Co", "2h", 0.5, 0.5, 0.1709], ["Ni", "1d", 0.5, 0.5, 0.5]], "relaxed_in": "r²SCAN", "starting_structure": "a calculated one from the Alexandria database"}, "ground_state": {"method": "r²SCAN", "program": "dft", "energy_above_hull_meV_per_atom": 25, "magnetic_order": "ferromagnetic"}, "notes_on_the_results": {"notes": ["The plasma frequency is 4.49 eV in the ab plane and 4.23 along c, with a root mean square of 4.40.", "The resistivity times λ is 14.6 × 10⁻¹⁶ Ω m² in the ab plane and 18.7 along c, with a harmonic mean of 15.8.", "The mean plasma frequency is 3.90 eV for the majority spin and 2.06 eV for the minority spin, which add in squares. In these sums the two spins have 0.29 and 0.13 states per eV and atom, with root-mean-square velocities of 6.21 and 4.89 × 10⁵ m/s. With one relaxation time, the current's spin polarisation is 56%, in favour of the majority spin."]}, "run_times": {"this_property": ["r²SCAN single point with band energies (6 atoms, 726 k-points, bands at 72 k-points, spin-polarised): 30 s on 4 vCPUs (Intel Xeon).", "r²SCAN single point with band energies, 2 runs (6 atoms, 726 k-points, spin-polarised): 16 s (bands at 320 k-points) and 18 s (bands at 180 k-points) on 16 vCPUs (AMD EPYC).", "BoltzTraP2, band interpolation and Boltzmann transport, 2 runs (6 atoms, 10 bands): 14 s (72 irreducible k-points) and 14 s (180 irreducible k-points) on 4 vCPUs (AMD EPYC).", "Together these used 13 vCPU-minutes."]}}